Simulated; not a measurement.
{"formula": "Ti2Ir3Pt3", "space_group": "Pmmm", "property": "Bader charges", "method": {"name": "r²SCAN, with Bader's analysis of the density", "program": "our DFT code", "known_error": "In our tests on over 100 crystals, our DFT code's and VASP's mean charges of an element differed by 0.01 e in the median, and by about 0.3 e at most, in perchlorates, where our DFT code's match a calculation with all the electrons."}, "notes": ["Sites are numbered by element in the order of the structure's list, and are given only where an element's atoms differ by 0.05 e or more.", "A Bader charge is not an oxidation state: in a salt it's usually smaller, and in an alloy it also counts how the atoms share the space.", "Our own script averages the atoms' charges, and gives any maximum of the density on a bond between two like atoms of a non-metal or metalloid to those atoms.", "Electrons between the atoms, as in an electride, count as an atom's unless the density has a maximum there.", "The values leave out spin–orbit coupling."], "structure": {"cell": {"a": 3.878, "b": 3.925, "c": 7.668}, "sites": [["Ti", "2q", 0, 0, 0.2452], ["Ir", "1b", 0.5, 0, 0], ["Ir", "1d", 0.5, 0, 0.5], ["Ir", "1e", 0, 0.5, 0], ["Pt", "1g", 0, 0.5, 0.5], ["Pt", "2t", 0.5, 0.5, 0.2483]], "relaxed_in": "r²SCAN", "starting_structure": "a calculated one from the Alexandria database"}, "values": {"mean_charges_e": {"Ti": 1.67, "Ir": -0.5, "Pt": -0.61}, "charges_of_unlike_sites_e": {"Ir1": -0.53, "Ir2": -0.47, "Ir3": -0.5}, "mean_basin_volumes_Å3": {"Ti": 8.5, "Ir": 16.6, "Pt": 16.7}}, "ground_state": {"method": "r²SCAN", "program": "our DFT code", "energy_above_hull_meV_per_atom": 3, "magnetic_order": "none"}, "run_times": {"this_property": ["Our DFT code, r²SCAN single point with Bader charges (8 atoms, 800 k-points): 37 s on 4 vCPUs (AMD EPYC)."]}}